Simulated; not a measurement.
{"formula": "CaGe2P2", "space_group": "P4_2mc", "property": "electric field gradients and quadrupole couplings", "method": {"name": "r²SCAN", "program": "dft", "known_error": "In our tests on 74 crystals, 83 quadrupole couplings of various elements lay typically 10% from the measured ones, and within 25% four times in five, though small ones can be far off."}, "notes": ["The gradients are for atoms at rest. Vzz is the tensor's principal value of largest size. A coupling is the size of eQVzz/h, for the isotope's tabulated quadrupole moment Q (Stone, IAEA, INDC(NDS)-0833, 2021). A site's number counts its element's sites in the structure's order."], "caution": "Some of these results are doubtful; see the notes after them.", "structure": {"cell": {"a": 7.413, "c": 8.139}, "sites": [["Ca", "2a", 0, 0, 0], ["Ca", "2c", 0, 0.5, 0.0409], ["Ge", "4e", 0.165, 0.5, 0.6284], ["Ge", "4e", 0.3284, 0.5, 0.3721], ["P", "8f", 0.2263, 0.2361, 0.7673]], "relaxed_in": "r²SCAN", "starting_structure": "a guess, made by putting other elements into another crystal's structure, and relaxing or resizing it with learned potentials"}, "values": {"sites": {"Ca1": {"Vzz_1e21_V_per_m2": -0.48, "asymmetry": 0.92, "Vzz_axis": "at right angles to c", "isotope": "43Ca", "quadrupole_coupling_size_MHz": 0.472, "highest_NQR_line_MHz": 0.092}, "Ca2": {"Vzz_1e21_V_per_m2": -0.86, "asymmetry": 0.5, "Vzz_axis": "at right angles to c", "isotope": "43Ca", "quadrupole_coupling_size_MHz": 0.846, "highest_NQR_line_MHz": 0.177}, "Ge1": {"Vzz_1e21_V_per_m2": -3.5, "asymmetry": 0.37, "isotope": "73Ge", "quadrupole_coupling_size_MHz": 16.6, "highest_NQR_line_MHz": 2.74}, "Ge2": {"Vzz_1e21_V_per_m2": 3.9, "asymmetry": 0.51, "isotope": "73Ge", "quadrupole_coupling_size_MHz": 18.5, "highest_NQR_line_MHz": 3.01}, "P": {"Vzz_1e21_V_per_m2": -6.96, "asymmetry": 0.56}}}, "ground_state": {"method": "r²SCAN", "program": "dft", "energy_above_hull_meV_per_atom": 94, "magnetic_order": "none"}, "notes_on_the_results": {"notes": ["Where the asymmetry is near 1, Vzz's sign and axis say little.", "The remaining notes are on the crystal's structure and ground state.", "In r²SCAN, a gap as narrow as this crystal's is often half the real one, or less."]}, "run_times": {"this_property": ["r²SCAN single point with electric field gradients (20 atoms, 5×5×5 k-mesh): 56 s on 4 vCPUs (Intel Xeon)."]}}